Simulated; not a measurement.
{"formula": "Tm2In", "space_group": "P6_3/mmc", "property": "Bader charges", "method": {"name": "r²SCAN, with Bader's analysis of the density", "program": "our DFT code", "known_error": "In our tests on ten compounds of lanthanides with 4f in the core, our DFT code's charge on the lanthanide was 0.03 to 0.08 e higher than VASP's, and no other element's differed by more."}, "notes": ["Sites are numbered by element in the order of the structure's list, and are given only where an element's atoms differ by 0.05 e or more.", "A Bader charge is not an oxidation state: in a salt it's usually smaller, and in an alloy it also counts how the atoms share the space.", "Our own script averages the atoms' charges, and gives any maximum of the density on a bond between two like atoms of a non-metal or metalloid to those atoms.", "Electrons between the atoms, as in an electride, count as an atom's unless the density has a maximum there.", "The remaining notes are on the crystal's structure and ground state.", "Tm is calculated as trivalent, with its 4f electrons held in the core, so their moment and levels are left out. Its PAW file is pslibrary's, regenerated with an added f projector that was set by agreement with VASP."], "caution": "The crystal's structure or ground state is in some doubt; see the notes after the results.", "values": {"mean_charges_e": {"Tm": 1.08, "In": -2.16}, "charges_of_unlike_sites_e": {"Tm1": 0.99, "Tm2": 1.17}, "mean_basin_volumes_Å3": {"Tm": 20.5, "In": 38.9}}, "structure": {"cell": {"a": 5.282, "c": 6.619}, "sites": [["Tm", "2a", 0, 0, 0], ["Tm", "2c", "1/3", "2/3", 0.25], ["In", "2d", "1/3", "2/3", 0.75]], "relaxed_in": "r²SCAN", "starting_structure": "a measured one from the Crystallography Open Database"}, "ground_state": {"method": "r²SCAN", "program": "our DFT code", "energy_above_hull_meV_per_atom": 0, "magnetic_order_without_4f_moments": "ferromagnetic", "kind_of_order_is_decided_in_this_method": false}, "notes_on_the_results": {"notes": ["The remaining notes are on the crystal's structure and ground state.", "The magnetic order is undecided, since the lowest states are too close to rank with confidence. DFT often gives a metal weak moments, outside its 4f shells, that the real one lacks, so this one's may not be real."]}, "run_times": {"this_property": ["Our DFT code, r²SCAN single point with Bader charges (6 atoms, 800 k-points, spin-polarised): 43 s on 4 vCPUs (AMD EPYC)."]}}